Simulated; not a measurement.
{"formula": "NbWB", "space_group": "Cmcm", "property": "plasma frequency and Fermi velocity", "method": {"name": "r²SCAN", "program": "The DFT code and BoltzTraP2 26.3.1", "known_error": "In our tests on 28 metals, its plasma frequencies missed the measured ones by 13% in the median and were mostly too high, most of all in the magnets Fe and FeSn, at 1.7 and 2.6 times the measured."}, "notes": ["BoltzTraP2 interpolated the bands from 1152 irreducible k-points. The sums over the Fermi surface are at 300 K, without spin–orbit coupling. The plasma frequency is Drude's, unscreened. All electrons are taken to have one mean free path λ, which isn't calculated. Correlations that make electrons heavier are left out."], "structure": {"cell": {"a": 3.261, "b": 14.948, "c": 3.178}, "sites": [["Nb", "4c", 0, 0.086, 0.25], ["W", "4c", 0, 0.2995, 0.25], ["B", "4c", 0, 0.4656, 0.25]], "relaxed_in": "r²SCAN", "starting_structure": "a calculated one from the Alexandria database"}, "values": {"plasma_frequency_eV": 4.52, "rms_fermi_velocity_1e5_m_per_s": 5.87, "resistivity_times_mean_free_path_1e-16_ohm_m2": 15.4, "lowest_plasma_frequency_eV": 4.4, "highest_plasma_frequency_eV": 4.75, "resistivity_times_mean_free_path_along_best_axis_1e-16_ohm_m2": 13.8, "resistivity_times_mean_free_path_along_worst_axis_1e-16_ohm_m2": 16.6}, "ground_state": {"method": "r²SCAN", "program": "dft", "energy_above_hull_meV_per_atom": 18, "magnetic_order": "none"}, "notes_on_the_results": {"notes": ["The plasma frequency is 4.75 eV along b, 4.42 along c and 4.40 along a, with a root mean square of 4.52. On their own k-mesh, these sums have 0.29 states per eV and atom at the Fermi level.", "The resistivity times λ is 13.8 × 10⁻¹⁶ Ω m² along b, 16.2 along a and 16.6 along c, with a harmonic mean of 15.4."]}, "run_times": {"this_property": ["r²SCAN single point with band energies, 3 runs (6 atoms, 540 k-points): from 8 s (bands at 192 k-points) to 12 s (bands at 320 k-points) on 4 vCPUs (AMD EPYC), summing to 31 s.", "r²SCAN single point with band energies, 2 runs (6 atoms, 540 k-points): 9 s (bands at 440 k-points) and 11 s (bands at 1,152 k-points) on 16 vCPUs (AMD EPYC).", "BoltzTraP2, band interpolation and Boltzmann transport, 3 runs (6 atoms, 4 bands): from 8 s (192 irreducible k-points) to 17 s (1,152 irreducible k-points) on 4 vCPUs (AMD EPYC), summing to 34 s.", "Together these used 9.7 vCPU-minutes."]}}